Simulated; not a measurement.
{"formula": "NaCrPaS4", "space_group": "Imma", "property": "band gap", "method": {"name": "HSE06, without phonons or spin–orbit coupling", "program": "dft", "known_error": "We have no test on such magnets, and in our tests on four magnetic dioxides of actinides HSE06 missed the measured gap by 0.3 eV on average."}, "notes": ["The least direct gap is taken within one spin.", "HSE06 can open a false gap in a magnetic chalcogenide, pnictide or intermetallic compound of V, Cr, Fe, Co or Ni that is really a metal, or make a real gap far too wide: in one of our tests three times the measured one.", "HSE06 with spin–orbit coupling isn't set up here for magnets.", "Spin–orbit coupling, which is left out, splits a partly filled f shell, and may change this gap markedly.", "Coordinates of k are in the reciprocal axes of the conventional cell.", "The remaining notes are on the crystal's structure and ground state.", "Few compounds of Pa have been made, so a missing competing phase is likelier than usual.", "A partly filled 5f shell has several states in r²SCAN, and a calculation can end in one that is up to 0.1 eV per atom above the lowest, with another gap and another ranking of the magnetic orders.", "r²SCAN puts the filled 5f levels of protactinium too high and the empty ones too low, which can close a gap, and then makes its magnetic order unreliable.", "Without a U, r²SCAN can turn an insulating sulfide or selenide with moments into a metal, as r²SCAN did GaV₄S₈ in our tests, though most such metals had no gap in HSE06 either.", "r²SCAN can give a metal moments that are too large, or that the real one lacks, and can choose the wrong order."], "caution": "The crystal's structure or ground state is in some doubt; see the notes after the results.", "values": {"band_gap_eV": 0.32, "gap_type": "indirect, but nearly direct", "valence_top_at": "Γ", "conduction_bottom_at": "zone-boundary point k = (0.5, 0, 0.5)", "least_direct_gap_eV": 0.33, "least_direct_gap_at": "Γ", "band_gap_with_spin_orbit_eV": null}, "structure": {"cell": {"a": 7.426, "b": 8.414, "c": 10.326}, "sites": [["Na", "4e", 0, 0.25, 0.671], ["Cr", "4c", 0.25, 0.25, 0.25], ["Pa", "4a", 0, 0, 0], ["S", "8h", 0, 0.0563, 0.2549], ["S", "8i", 0.228, 0.25, 0.9991]], "relaxed_in": "r²SCAN", "starting_structure": "a calculated one from the Alexandria database"}, "ground_state": {"method": "r²SCAN", "program": "dft", "energy_above_hull_meV_per_atom": 79, "band_gap_eV": 0.0, "band_gap_with_spin_orbit_eV": 0.0, "magnetic_order": "ferromagnetic"}, "notes_on_the_results": {"notes": ["Both edges belong to the majority spin.", "The remaining notes are on the crystal's structure and ground state.", "The ground state's moments on protactinium are the spins alone, without the orbital moments that spin–orbit coupling brings. The real moments on protactinium, and their order, may be quite different, or they may vanish.", "Spin–orbit coupling takes the ground state's density of states at the Fermi level from 0.27 to 0.42 per eV per atom."]}, "run_times": {"this_property": ["HSE06 single point with band energies, 2 runs (14 atoms, 4×4×4 k-mesh, spin-polarised): 9.3 min (bands at 4 k-points) and 16 min (bands at 5 k-points) on 16 vCPUs (Intel Xeon).", "HSE06 single point with band energies (14 atoms, 4×4×4 k-mesh, bands at 5 k-points, spin-polarised): 7.8 min on 32 vCPUs (Intel Xeon).", "PBEsol+U single point, 2 runs (14 atoms, 2×2×2 k-mesh, spin-polarised): 13 s to 2.2 min each on 4 vCPUs (Intel Xeon).", "PBEsol+U search for the lowest filling of the orbitals (14 atoms, 2×2×2 k-mesh, spin-polarised, light settings): 2.7 min on 4 vCPUs (Intel Xeon).", "Together these used 11 vCPU-hours."]}}